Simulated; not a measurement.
{"film": "amorphous In–Ga–Zn oxide (In:Ga:Zn = 2:3:1)", "defect": "one added O", "series": "Added O atoms in amorphous In–Ga–Zn oxide (In:Ga:Zn = 2:3:1), from site to site", "method": "Plane-wave PAW DFT in our DFT code, at the one k-point (¼, ¼, ¼) and at the film's own fixed lattice. r²SCAN found the structures, with the middle of a smooth cutoff at 330 eV in the searches and then at 540 eV. HSE06, DD-PBE0 and HISS are single points at those structures, at 510 eV. DD-PBE0 has 1/ε∞ = 0.282 of exact exchange, by the film's calculated ε∞, and HISS is a double range-separated hybrid. An even number of electrons was relaxed without spin, and then tested for a lower magnetic state in r²SCAN, but in the hybrids only at a peroxide's saddles with a narrow gap. \"HSE06, relaxed\" is no single point, but has each structure converged again in HSE06. At each charge DFT relaxed starting structures about the site. Where a first round of those gave a form of the wanted sort, with an even number of electrons, a learned potential proposed more. The lowest form of that sort was taken, which needn't be the lowest in the cell. Where hops were searched, it then settled, step by step, into any lower minimum that it reaches with its charge kept, either over less than 0.2 eV or, if that minimum is no hop away, by a way no higher than its lowest hop. The film wasn't annealed about it. At −2 the added O is an oxide ion like the rest, and is taken to be the one that is left over when all O are matched to the perfect film's sites by the least movement. At 0 two O are bonded, as a peroxide. The first starts lay within about 3.5 Å of the chosen O, and were followed wherever they relaxed to. The charge −1, which has one hole within 4.2 Å of the added O, was searched from their forms. A single hole counts as trapped if two atoms have at least 0.45 of its spin in r²SCAN, by Hirshfeld's moments. r²SCAN tends to spread a hole, and to distort the film too little about it. It may find none where a hybrid would, and the hybrids' single points may bind one too weakly. That, or a missed form, would make the correlation energy U too low. So a hole was also relaxed in HSE06 directly, with the metals pushed back from one O near the defect, and the spin set there. It began from r²SCAN's lowest minimum, or from the form with no hole, and r²SCAN's starts may include its result. In \"HSE06, relaxed\", levels and comparisons between sites take the lower of the two forms, unless that hole went over 4.2 Å away. Where it's over 0.1 eV the lower, those comparisons leave out the other methods' values that involve this charge, as a film's means always do. They leave out those values in every method where HSE06's hole didn't stay at the defect, and r²SCAN's lies over 0.2 eV above one that spread or went elsewhere. A formation energy has the Fermi level at the same method's conduction edge, counts O from ½O₂ at rest, and has Kumagai and Oba's correction for a charge's images. A level (q/q′) is the Fermi level at which those charges' lowest forms tie. Unless they say otherwise, levels are counted from the same method's conduction edge in the perfect cell, with its atoms at rest, so a positive one is in the band. The valence edge is that cell's highest filled level, and a level under it means that the holes would rather be in the band. Two charges' forms may lie at different places, and what is calculated from both then includes the energy of that move. The edges are from a 2×2×2 mesh through Γ. Electrons that spread over more than a quarter of the atoms are the band's, and give no value. Atoms' charges and spins, lengths and harmonic wavenumbers are r²SCAN's, the last with all but the defect's own atoms held. A free energy adds the ideal gases, those atoms' modes and an O₂'s spin states, less the chosen O's three modes for each O of the film that those atoms include or replace, and no other change in the film's vibrations or edges. To see whether the glass itself had relaxed, each of r²SCAN's forms was undone and relaxed, which can miss a gain. A form one hop away wasn't, and may include one. It's the end of a hop that was recorded, and others may end lower. In, Ga and Zn count as bonded to O, F or N within 2.65, 2.35 and 2.5 Å, and to Cl within 0.35 more. Two anions are bonded within 2.1 Å, or 2.3 with Cl. A metal's count of O leaves out an added O₂. Its bond to O is broken or made if it passes that length by 0.15 Å on both sides. Coordinates are in Å from the middle of the defect's anions, or from the O that has most of a lone hole, as are a form's distances to the chosen site and to other forms. The film's change leaves out any atom that is added or taken out, with its bonds.", "film's_making": "The film is modelled by 8 cubic, periodic and stoichiometric cells of 174 atoms, with no surface and no hydrogen of their own. A learned potential cooled each from a melt, at 10 K/ps from 1,900 to 700 K, at no pressure. r²SCAN relaxed the cells to zero pressure, though a cube keeps a shear stress of about 1 GPa, and aged them: it put a vacancy (neutral, and +2) or a proton at each O, or a hydride beside each metal atom, relaxed, undid that and relaxed again, and kept any form that was over 0.04 eV lower with no O–O or metal–metal bond. A wider search can still find lower ones. A sputtered or ALD film isn't made so, and its structure may differ.", "known_errors": "At 30 sites of ten such defects in three compositions, r²SCAN's search was repeated with up to twice the starts and other random shakes. Of their 55 forms, 51 kept their energy within 0.05 eV. The other four differed by 0.3 to 0.5 eV (20 to 35% of r²SCAN's mean gap), two each way, so a search can miss a lower form. In cells four times as large, relaxed again in r²SCAN at the lower cutoff and with no new search, 55 formation energies moved by 0.13 eV, and 39 levels by 0.12 (root mean squares; both about 9% of that gap). Those of charged added O, of two holes and of two trapped electrons moved by up to 0.5. At the same structures, 16 r²SCAN levels differed in VASP by 0.04 eV, and 47 formation energies by 0.08 (root mean squares; 3 and 6% of that gap). From each method's conduction edge, 27 two-electron levels of added O, and of N, F or Cl in an O's place, lay on average 0.60 eV higher in r²SCAN than in the RPA with G₀W₀'s edge, and 0.42 higher in HSE06 (20 and 14% of G₀W₀'s gap). DD-PBE0's and HISS's differed from the RPA's by 2 and 4% of it (root mean squares).", "lab_check": "No energy or level of this defect in an amorphous film was compared with a measurement, so those and their trends with composition are unchecked. We found no sound measured energy of a peroxide of In, Ga or Zn. In crystals, the enthalpies of making Li₂O₂, SrO₂ and BaO₂ from their metals' oxides and O₂ were compared with measured ones, at 298 K and with r²SCAN's harmonic modes. HSE06's were too high by 0.29 eV for each added O (a root mean square; 49% of their size), which misses our bar of 0.2 eV, DD-PBE0's by 49%, HISS's by 41% and r²SCAN's by 27%. HSE06's changes between metals were off by 17% of the measured changes, within our bar of 50%. HSE06's gap of amorphous InGaZnO₄ is 21% under measured ones, and DD-PBE0's and HISS's are 8 to 9% over.", "cell": {"atoms": "In24 Ga36 Zn12 O102", "side_Å": 13.13, "film's_density_g/cm³": 5.81}, "site": "cell 6, site 72, an O that was chosen at random, apart from its cell's others", "cell's_gap_eV": {"r²SCAN": 1.62, "HSE06": 2.73, "DD-PBE0": 3.75, "HISS": 3.71, "HSE06, relaxed": 2.79}, "calculated_static_permittivity_in_the_correction": 12.9, "charges": [{"charge": "0", "starting_structures": "42", "it_is": "a peroxide ion", "bonds": ["O–O at 1.455 Å"], "its_anions": [{"atom": "O", "its_metals_(and_how_many_O_each_has)": "In at 2.12 Å (6 O), In at 2.13 Å (6 O)", "Bader_charge_e": -0.68}, {"atom": "O", "its_metals_(and_how_many_O_each_has)": "Ga at 1.90 Å (4 O), In at 2.32 Å (6 O)", "Bader_charge_e": -0.69}], "from_the_chosen_site_Å": 3.35, "film's_change": {"furthest_move": "O by 0.84 Å", "move_over_0.5_Å": "2 O", "bonds_broken": "2 Ga–O", "bonds_made": "1 In–O and 1 Ga–O"}, "its_own_atoms'_wavenumbers_cm⁻¹": [943, 515, 505, 362, 255, 239], "to_add_for_a_free_energy_eV": {"against": "0.2 bar of O₂"}}, {"charge": "−1", "starting_structures": "17, of which 9 trapped their charge on other atoms", "its_anions": [{"atom": "O", "its_metals_(and_how_many_O_each_has)": "Zn at 1.94 Å (5 O), Ga at 2.10 Å (5 O), In at 2.19 Å (6 O)", "Bader_charge_e": -1.05, "spin": 0.42}], "atoms_with_at_least_0.1_of_the_hole's_spin": [{"atom": "O", "its_metals_(and_how_many_O_each_has)": "Zn at 1.97 Å (5 O), In at 2.09 Å (6 O), In at 2.16 Å (5 O)", "Bader_charge_e": -1.03, "spin": 0.43, "is_the_defect's_own_atom": false}, {"atom": "O", "its_metals_(and_how_many_O_each_has)": "Zn at 1.94 Å (5 O), Ga at 2.10 Å (5 O), In at 2.19 Å (6 O)", "Bader_charge_e": -1.05, "spin": 0.42, "from_the_first_Å": 2.46, "is_the_defect's_own_atom": true}], "from_the_chosen_site_Å": 6.42, "film's_change": {"furthest_move": "O by 0.70 Å", "move_over_0.5_Å": "1 O"}, "of_which_the_images'_correction_in_r²SCAN_eV": 0.12, "the_hole_as_it_relaxed_in_HSE06_directly,_with_that_method's_lengths_and_spins": {"its_anions": [{"atom": "O", "its_metals_(and_how_many_O_each_has)": "Zn at 2.02 Å (5 O), Ga at 2.23 Å (5 O), In at 2.35 Å (6 O)", "spin": 0.86}], "atoms_with_at_least_0.1_of_the_hole's_spin": [{"atom": "O", "its_metals_(and_how_many_O_each_has)": "Zn at 2.02 Å (5 O), Ga at 2.23 Å (5 O), In at 2.35 Å (6 O)", "spin": 0.86, "is_the_defect's_own_atom": true}], "from_the_chosen_site_Å": 6.36, "from_the_other_charges'_forms_Å": {"0": 5.1, "−2": 0.1}, "film's_change": {"furthest_move": "Zn by 1.20 Å", "move_over_0.5_Å": "1 Zn, 3 O and 1 Ga", "bonds_broken": "1 In–O, 2 Ga–O and 1 Zn–O", "bonds_made": "1 In–O, 3 Ga–O and 2 Zn–O"}}}, {"charge": "−2", "starting_structures": "39", "it_is": "an oxide ion", "its_anions": [{"atom": "O", "its_metals_(and_how_many_O_each_has)": "Ga at 1.92 Å (5 O), Zn at 1.93 Å (5 O), In at 2.14 Å (6 O)", "Bader_charge_e": -1.3}], "from_the_chosen_site_Å": 6.36, "film's_change": {"furthest_move": "Zn by 1.16 Å", "move_over_0.5_Å": "2 Zn, 4 O and 2 Ga", "bonds_broken": "2 In–O, 2 Ga–O and 1 Zn–O", "bonds_made": "1 In–O, 3 Ga–O and 3 Zn–O"}, "its_own_atoms'_wavenumbers_cm⁻¹": [588, 478, 267], "highest_filled_Kohn–Sham_level,_where_it's_over_the_valence_edge_and_lies_at_the_defect,_from_the_conduction_edge_eV": {"HSE06, relaxed": -2.38}, "of_which_the_images'_correction_in_r²SCAN_eV": 0.33, "to_add_for_a_free_energy_eV": {"against": "0.2 bar of O₂"}}], "between_the_charges'_forms_in_r²SCAN_Å": {"0 and −1": 5.1, "0 and −2": 5.0, "−1 and −2": 0.1}, "levels_from_the_conduction_edge_eV": {"(0/−2)": {"HSE06, relaxed": -1.12}, "(0/−1)": {"HSE06, relaxed": -0.63}, "(−1/−2)": {"HSE06, relaxed": -1.62}}, "those_levels_over_the_valence_edge_eV": {"(0/−2)": {"HSE06, relaxed": 1.67}, "(0/−1)": {"HSE06, relaxed": 2.16}, "(−1/−2)": {"HSE06, relaxed": 1.17}}, "correlation_energy_U,_the_second_electron's_level_less_the_first's_eV": {"HSE06, relaxed": -0.99}, "stablest_of_these_charges_at_the_conduction_edge,_before_any_hop": {"r²SCAN": "−2", "HSE06": "−2", "DD-PBE0": "−2", "HISS": "−2", "HSE06, relaxed": "−2"}, "those_methods_agree_on_it": true, "repeats": [{"method": "Exact exchange with RPA correlation in our DFT code, on r²SCAN's orbitals, with a screening cutoff of 200 eV and at the same k-point and structures. The program warns of so coarse a mesh, but in one InGaZnO₄ cell a 2×2×2 one moved a level and two barriers of vacancies or H by under 0.01 eV (about 1% of a barrier). The gap and the edge are G₀W₀'s, on r²SCAN, with a 2×2×2 mesh and a screening cutoff of 100 eV, and the images' correction is r²SCAN's.", "cell's_gap_eV": 3.2, "level_(0/−2)_from_the_conduction_edge_eV": -1.6}], "notes": ["At charge −2, this is the form into which it settled while its hops were searched, 0.13 eV under the first search's lowest in r²SCAN.", "At charge 0, this is the form into which it settled while its hops were searched, 0.13 eV under the first search's lowest in r²SCAN.", "At charge −2, the film doesn't go back once the defect is undone, but in r²SCAN stays 0.23 eV over where it began.", "At charge −1, r²SCAN's search also reached a form that is 0.20 eV lower, but isn't counted, as it traps its charge on other atoms."], "note_on_the_runs": "A run of rough relaxations has up to four, with the time of all and the steps of the longest.", "run_times": ["rough r²SCAN relaxations of a search, in our DFT code, 48 runs (174 to 175 atoms): 66 to 1,449 s each on 4 vCPUs (AMD EPYC, AMD EPYC 9755, Intel Xeon).", "relaxations with a learned potential, and not DFT, 2 runs (175 atoms): 6 to 7 s each on one shared H100.", "r²SCAN relaxation and single point, in our DFT code, 10 runs (174 to 175 atoms): 164 to 725 s each on 8 vCPUs (AMD EPYC, AMD EPYC 9755, Intel Xeon).", "single points in HSE06, DD-PBE0, HISS, with the search for lower states, in our DFT code, 7 runs (174 to 175 atoms): 40 to 145 s each on one H100.", "HSE06 relaxation and single point, in our DFT code, 9 runs (174 to 175 atoms): 23 to 74 s each on one H100.", "r²SCAN force constants by finite differences, in our DFT code, 5 runs (174 to 175 atoms): 220 to 541 s each on 8 vCPUs (AMD EPYC, AMD EPYC 9755, Intel Xeon).", "the molecule O₂ in each method, in our DFT code (2 atoms): 42 s on one H200.", "single point with r²SCAN, then GW, in our DFT code (174 atoms): 49 s on one H100.", "single point with r²SCAN, then the RPA, in our DFT code, 4 runs (175 atoms): 299 to 306 s each on one H100.", "single points in r²SCAN, HSE06, DD-PBE0, HISS, with the search for lower states, in our DFT code (174 atoms): 141 s on one H100.", "single points in HSE06, with the search for lower states, in our DFT code (174 atoms): 43 s on one H100."]}